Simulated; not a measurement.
{"formula": "FeCoPd4", "space_group": "C2/m", "property": "magnetic moments under pressure", "method": {"name": "r²SCAN, from cells of slightly less and more volume with the shape and atoms relaxed, at 0 K", "program": "dft", "known_error": "In our tests of r²SCAN on three strongly magnetic metals, the net moment's fall with pressure was within 12% of the measured one in two of them, but three times too small in YFe₂, and in 29 crystals whose d ln m/d ln V was 1 or more, another meta-GGA found no magnetic order in half, and typically differed by a factor of two in the rest."}, "notes": ["The remaining notes are on the crystal's structure and ground state.", "r²SCAN puts the magnetic metals Cr, Fe and Co too low in energy beside many of their compounds, so one that has been made can seem unstable, most of all where that element is among its competing phases.", "r²SCAN can give a metal moments that are too large, or that the real one lacks, and can choose the wrong order."], "values": {"log_moment_slope_with_log_volume": 0.08, "hydrostatic_bulk_modulus_GPa": 179}, "structure": {"cell": {"a": 4.6, "b": 8.316, "c": 4.592, "beta": 107.07}, "sites": [["Fe", "2a", 0, 0, 0], ["Co", "2d", 0, 0.5, 0.5], ["Pd", "4g", 0, 0.339, 0], ["Pd", "4h", 0, 0.1608, 0.5]], "relaxed_in": "r²SCAN", "starting_structure": "a calculated one from the Alexandria database"}, "ground_state": {"method": "r²SCAN", "program": "dft", "energy_above_hull_meV_per_atom": 32, "magnetic_order": "ferromagnetic"}, "notes_on_the_results": {"notes": ["With 2% less and more volume (steps of 0.02 in ln V), and the shape and atoms relaxed, in the same magnetic order, the pressure changes by +3.78 and −3.40 GPa, which is a bulk modulus of 179 GPa. Each 1% of volume changes a by 0.27%, b by 0.43% and c by 0.26%, and the angles too.", "The integral of the spin density's size, which is 1.22 μB per atom, changes by −0.15% when squeezed and by +0.15% when stretched, so d ln m/d ln V is 0.08. The net moment changes by −0.009 and +0.010 μB per formula unit."]}, "run_times": {"this_property": ["r²SCAN relaxation in a fixed cell, 9 runs (6 atoms, 972 k-points, spin-polarised): from 21 s (1 step) to 42 s (3 steps) on 16 vCPUs (Intel Xeon), summing to 4.8 min."]}}